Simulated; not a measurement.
{"formula": "Ba8Ag2Au3", "space_group": "Cmmm", "property": "relaxed structure and formation energy", "method": {"name": "r²SCAN", "program": "dft", "known_error": "On alloys and other crystals with few anions or none in our tests, it missed measured formation enthalpies by 0.05 eV per atom and volumes by 1.5% on average. Its competing phases and elements may have used any of our builds. Put on one zero, their energies agreed within 0.13 meV per atom in nine of ten, but about one magnetic run in fifty ended in another state."}, "notes": ["A learned potential took the relaxation's first steps, and DFT finished it. No distortion of lower symmetry was looked for, except any that an order of spins or orbitals brings, so the crystal may be unstable against one.", "The values with spin–orbit coupling rest on a further run, with no atom moved. All the others leave it out.", "The hull is built from a list of measured and predicted phases of these elements, in the same method. Most of those were relaxed by a learned potential and then loosely by DFT, which in a few left the potential's cell as it was.", "In our tests the cohesive energies of 22 transition metals missed by 0.4 eV per atom on average, and a compound carries its elements' errors in proportion.", "The states at the Fermi level are averaged over about 0.1 eV.", "A label such as Ba1 counts that element's sites, in the structure's order.", "The formation energy is relative to bcc Ba, fcc Ag and fcc Au.", "Our list of phases has no other structure of this formula, so none was compared."], "structure": {"cell": {"a": 11.436, "b": 16.188, "c": 5.652}, "sites": [["Ba", "4i", 0, 0.1213, 0], ["Ba", "4i", 0, 0.3827, 0], ["Ba", "8q", 0.2436, 0.3804, 0.5], ["Ag", "4j", 0, 0.2462, 0.5], ["Au", "2c", 0.5, 0, 0.5], ["Au", "4g", 0.2423, 0, 0]], "relaxed_in": "r²SCAN", "before_relaxation": {"source": "a calculated one from the Alexandria database", "space_group": "Cmmm", "cell": {"a": 11.571, "b": 16.346, "c": 5.716}, "sites": [["Ba", "4i", 0, 0.122, 0], ["Ba", "4i", 0, 0.3825, 0], ["Ba", "8q", 0.2436, 0.38, 0.5], ["Ag", "4j", 0, 0.2453, 0.5], ["Au", "2c", 0.5, 0, 0.5], ["Au", "4g", 0.2405, 0, 0]]}}, "values": {"formation_energy_eV_per_atom": -0.431, "energy_above_hull_meV_per_atom": 40, "cohesive_energy_eV_per_atom": 2.92, "band_gap_eV": 0.0, "states_at_fermi_level_per_eV_per_atom": 0.87, "unenhanced_sommerfeld_coefficient_mJ_per_K2_per_mol_of_atoms": 2.05, "density_g_per_cm3": 6.05, "volume_Å3_per_atom": 40.24, "magnetic_order": "none", "formation_energy_with_spin_orbit_eV_per_atom": -0.432, "band_gap_with_spin_orbit_eV": 0.0, "states_at_fermi_level_with_spin_orbit_per_eV_per_atom": 0.86, "dimensions_of_bonding": 3, "is_polar": false, "nearest_neighbours_Å": {"Ba–Au": 3.39, "Ba–Ag": 3.47}, "neighbours": {"Ba1": "2 Au at 3.40 Å, 2 Ag at 3.47 Å and 6 Ba (1 at 3.93, 4 at 4.07 and 1 at 4.23 Å)", "Ba2": "4 Au (2 at 3.40 and 2 at 3.51 Å), 2 Ag at 3.59 Å and 6 Ba (1 at 3.80, 4 at 3.97 and 1 at 4.23 Å)", "Ba3": "3 Au (1 at 3.39 and 2 at 3.43 Å), 2 Ag at 3.53 and 3.58 Å and 6 Ba at 3.87 to 4.22 Å", "Ag": "8 Ba at 3.47 to 3.59 Å", "Au1": "8 Ba (4 at 3.39 and 4 at 3.40 Å) [cube]", "Au2": "8 Ba (2 at 3.40, 4 at 3.43 and 2 at 3.51 Å) [cube]"}, "lowest_mixture_of_other_formulas": [{"formula": "Ba2Au", "space_group": "Fd-3m", "share_of_atoms": 0.692, "formation_energy_eV_per_atom": -0.562, "structure_is_from": "Alexandria"}, {"formula": "BaAg", "space_group": "Pnma", "share_of_atoms": 0.308, "formation_energy_eV_per_atom": -0.267, "structure_is_from": "the Materials Project"}], "energy_above_that_mixture_meV_per_atom": 40}, "notes_on_the_results": {"notes": ["No lower state came from starting with parallel spins."]}, "run_times": {"relaxation_and_ground_state": ["The learned potential PET-MAD, first guess at the structure, which DFT may not use (13 atoms): 11 s on 4 vCPUs (AMD EPYC).", "r²SCAN single point, 2 runs (13 atoms): 11 s (72 k-points, light settings) and 32 s (16 k-points, spin-polarised) on 4 vCPUs (AMD EPYC).", "r²SCAN single point, 2 runs (13 atoms, 72 k-points, spin-polarised, light settings): 20 s each on 16 vCPUs (AMD EPYC).", "r²SCAN relaxation, 2 runs (13 atoms): 17 s (180 k-points, 2 steps) and 20 s (80 k-points, 6 steps) on 16 vCPUs (AMD EPYC).", "r²SCAN single point with band energies (13 atoms, 96 k-points, bands at 86 k-points): 19 s on 16 vCPUs (AMD EPYC).", "r²SCAN single point with density of states (13 atoms, 45 k-points, 360-point k-mesh for the density of states): 18 s on 16 vCPUs (Intel Xeon).", "r²SCAN+SOC single point with density of states (13 atoms, 45 k-points, 360-point k-mesh for the density of states): 76 s on 16 vCPUs (AMD EPYC).", "Together these used 54 vCPU-minutes."]}}